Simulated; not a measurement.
{"formula": "Ni4Rh4Cu", "space_group": "I4/mmm", "property": "magnetic moments under pressure", "method": {"name": "r²SCAN, from cells of slightly less and more volume with the shape and atoms relaxed, at 0 K", "program": "dft", "known_error": "In our tests of r²SCAN on three strongly magnetic metals, the net moment's fall with pressure was within 12% of the measured one in two of them, but three times too small in YFe₂, and in 29 crystals whose d ln m/d ln V was 1 or more, another meta-GGA found no magnetic order in half, and typically differed by a factor of two in the rest."}, "notes": ["The remaining notes are on the crystal's structure and ground state.", "r²SCAN can give a metal moments that are too large, or that the real one lacks, and can choose the wrong order."], "caution": "The crystal's structure or ground state is in some doubt; see the notes after the results.", "values": {"log_moment_slope_with_log_volume": 1.66, "hydrostatic_bulk_modulus_GPa": 217}, "structure": {"cell": {"a": 7.82, "c": 3.632}, "sites": [["Ni", "8i", 0.3402, 0, 0], ["Rh", "8h", 0.3319, 0.3319, 0], ["Cu", "2a", 0, 0, 0]], "relaxed_in": "r²SCAN", "starting_structure": "a calculated one from the Alexandria database"}, "ground_state": {"method": "r²SCAN", "program": "dft", "energy_above_hull_meV_per_atom": 35, "magnetic_order": "ferromagnetic"}, "notes_on_the_results": {"notes": ["With 2% less and more volume (steps of 0.02 in ln V), and the shape and atoms relaxed, in the same magnetic order, the pressure changes by +4.55 and −4.12 GPa, which is a bulk modulus of 217 GPa. Each 1% of volume changes a by 0.32% and c by 0.36%.", "The integral of the spin density's size, which is 0.92 μB per atom, changes by −3.42% when squeezed and by +3.21% when stretched, so d ln m/d ln V is 1.66. The net moment changes by −0.224 and +0.209 μB per formula unit.", "The remaining notes are on the crystal's structure and ground state.", "The ground state leaves out spin–orbit coupling, which is strong on Rh, and can change or remove the moments, and with them the order and any gap."]}, "run_times": {"this_property": ["r²SCAN relaxation in a fixed cell, 5 runs (9 atoms, 1,029 k-points, spin-polarised): from 21 s (2 steps) to 48 s (3 steps) on 16 vCPUs (Intel Xeon), summing to 2.8 min."]}}